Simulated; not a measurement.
{"material": "amorphous Al₀.₅Ho₀.₅O₀.₉₁N₀.₃₉ on GaN", "family": "amorphous insulators on GaN and silicon carbide", "design": {"channel": "GaN", "host": "Al", "guest": "Ho", "share": 0.5, "nitrogen": 0.3}, "what": "one periodic stack of amorphous Al₀.₅Ho₀.₅O₀.₉₁N₀.₃₉ and GaN(0001), with two interfaces", "formula": "Al25Ga120Ho25H18N142O51", "method": "Quenched from the melt with the learned potential PET-MAD, and partly relaxed in r²SCAN (our DFT code) with the channel's inner planes held. The barriers use this stack's line-up, HSE06 edges for the channel, and dielectric-dependent PBE0 edges for the vibrating glass. The channel is two mirrored halves, whose backs are capped with hydrogen and face each other across a gap.", "check_against_measurements": {"summary": "Barriers for holes were compared with 18 photoemission values from three groups, mostly of simple oxides on GaN. A change of insulator within one group's values was 0.63 eV off, against 1.03 eV for predicting no change, but among the metal oxides alone it was hardly better than predicting no change. Barriers for electrons failed the same check (1.6 eV off, no better than no change), and oxynitrides, the interface's own dipole and the other properties are unchecked.", "properties": {"barrier for holes": {"bar": "missed, with an error in a change of 0.63 eV, where 0.5 was allowed and predicting no change gives 1.03", "least_change_taken_as_resolved": "0.65 eV"}}, "failed": {"barrier for electrons": "an error in a change of 1.63 eV, against a bar of 0.50 and 1.60 for predicting no change"}}, "known_limit": "Against 12 measured cases on GaN and SiC, ten of this method's conduction edges were within about 0.8 eV, as often high as low. MgO's was about 3 eV too low, and that of an oxide of Al and Ti 1.5 eV too high. So a change in the barrier for electrons between insulators was no better than predicting none. Where our DFT code holds a lanthanide's 4f shell in the core, it uses pslibrary's PAW files with an added f projector. That projector was set by agreement with VASP, so a repeat in VASP isn't wholly independent.", "caveats": ["The learned potential treated Ho as Y. DFT has Ho with its 4f shell in the core, so the edges leave out any 4f levels.", "By our own rule, a cell is partly crystallised if its cations' strongest Bragg peak is over half a perfect crystal's. Glassy ones have 0.15 to 0.4 of it, and some lie between.", "The hybrid's gaps of these glasses can miss those of real films by about 2 eV either way. Silica's is 9.9 eV against a measured 8.9 (Afanas'ev and Stesmans, 2000), and MgO's barriers on GaN are 2.3 eV for holes and 0.1 for electrons, against a measured 1.2 and 2.8 (Supardan and colleagues, 2019)."], "against_photoemission": "This very pair wasn't compared. In the check's Al₂O₃ on GaN, the insulator's conduction edge over the channel's valence edge is 0.13 eV above the median of 3 series of measurements (whose values span 0.8 eV), and the barrier for holes is within 0.1 eV of the median of 2 series of measurements (whose values span 0.8 eV). In the check's Al₀.₆₄Ti₀.₃₆O₁.₆₈ on GaN, the insulator's conduction edge over the channel's valence edge is 1.55 eV above one group's measured value, and the barrier for holes is 0.66 eV above one group's measured value. Nitrogen moves the valence edge, and this design may miss by another amount.", "quench_ps": 13.8, "partly_crystallised": false, "strongest_bragg_peak_of_the_cations": 0.215, "barriers_ev": {"electrons": 1.439, "holes": -0.145}, "r2scan_gap_at_one_k_point_ev": 1.14, "largest_force_left_ev_angstrom": 0.063, "structure_from_learned_potential": {"lattice_angstrom": [[9.567, 5.524, 0.0], [-9.567, 5.524, 0.0], [0.0, 0.0, 46.621]], "sites_fractional": [["Ga", 0.9768, 0.4856, 0.6042], ["Ga", 0.175, 0.8386, 0.6027], ["Ga", 0.0002, 0.0056, 0.6079], ["Ga", 0.1767, 0.3347, 0.602], ["Ga", 0.329, 0.6642, 0.6047], ["Ga", 0.3352, 0.1669, 0.6], ["Ga", 0.5148, 0.5062, 0.6004], ["Ga", 0.6636, 0.8314, 0.6024], ["Ga", 0.5078, 0.0029, 0.6], ["Ga", 0.6862, 0.3409, 0.6014], ["Ga", 0.8513, 0.6789, 0.6013], ["Ga", 0.8395, 0.1695, 0.589], ["N", 0.1574, 0.6579, 0.5913], ["N", 0.3399, 0.0013, 0.5872], ["N", 0.1648, 0.1645, 0.5882], ["N", 0.3418, 0.5042, 0.5893], ["N", 0.4971, 0.8282, 0.588], ["N", 0.5105, 0.3349, 0.5888], ["N", 0.6797, 0.6758, 0.5884], ["N", 0.8315, 0.9962, 0.5884], ["N", 0.671, 0.17, 0.585], ["N", 0.8361, 0.5121, 0.585], ["N", 0.0121, 0.8492, 0.5891], ["N", 0.0101, 0.3384, 0.5879], ["Ga", 0.1652, 0.6655, 0.5478], ["Ga", 0.3334, 0.9996, 0.5458], ["Ga", 0.1652, 0.1652, 0.5466], ["Ga", 0.3348, 0.5015, 0.5467], ["Ga", 0.4992, 0.8319, 0.5463], ["Ga", 0.5017, 0.3335, 0.5464], ["Ga", 0.6692, 0.6678, 0.5462], ["Ga", 0.8335, 0.995, 0.5454], ["Ga", 0.6637, 0.167, 0.5438], ["Ga", 0.8338, 0.5017, 0.5449], ["Ga", 0.0023, 0.8362, 0.547], ["Ga", 0.0055, 0.3387, 0.5449], ["N", 0.0, 0.5, 0.5324], ["N", 0.1667, 0.8333, 0.5324], ["N", 0.0, 0.0, 0.5324], ["N", 0.1667, 0.3333, 0.5324], ["N", 0.3333, 0.6667, 0.5324], ["N", 0.3333, 0.1667, 0.5324], ["N", 0.5, 0.5, 0.5324], ["N", 0.6667, 0.8333, 0.5324], ["N", 0.5, 0.0, 0.5324], ["N", 0.6667, 0.3333, 0.5324], ["N", 0.8333, 0.6667, 0.5324], ["N", 0.8333, 0.1667, 0.5324], ["Ga", 0.0, 0.5, 0.4904], ["Ga", 0.1667, 0.8333, 0.4904], ["Ga", 0.0, 0.0, 0.4904], ["Ga", 0.1667, 0.3333, 0.4904], ["Ga", 0.3333, 0.6667, 0.4904], ["Ga", 0.3333, 0.1667, 0.4904], ["Ga", 0.5, 0.5, 0.4904], ["Ga", 0.6667, 0.8333, 0.4904], ["Ga", 0.5, 0.0, 0.4904], ["Ga", 0.6667, 0.3333, 0.4904], ["Ga", 0.8333, 0.6667, 0.4904], ["Ga", 0.8333, 0.1667, 0.4904], ["N", 0.1667, 0.6667, 0.4767], ["N", 0.3333, 1.0, 0.4767], ["N", 0.1667, 0.1667, 0.4767], ["N", 0.3333, 0.5, 0.4767], ["N", 0.5, 0.8333, 0.4767], ["N", 0.5, 0.3333, 0.4767], ["N", 0.6667, 0.6667, 0.4767], ["N", 0.8333, 1.0, 0.4767], ["N", 0.6667, 0.1667, 0.4767], ["N", 0.8333, 0.5, 0.4767], ["N", 0.0, 0.8333, 0.4767], ["N", 1.0, 0.3333, 0.4767], ["Ga", 0.1667, 0.6667, 0.4347], ["Ga", 0.3333, 1.0, 0.4347], ["Ga", 0.1667, 0.1667, 0.4347], ["Ga", 0.3333, 0.5, 0.4347], ["Ga", 0.5, 0.8333, 0.4347], ["Ga", 0.5, 0.3333, 0.4347], ["Ga", 0.6667, 0.6667, 0.4347], ["Ga", 0.8333, 1.0, 0.4347], ["Ga", 0.6667, 0.1667, 0.4347], ["Ga", 0.8333, 0.5, 0.4347], ["Ga", 0.0, 0.8333, 0.4347], ["Ga", 1.0, 0.3333, 0.4347], ["N", 0.0, 0.5, 0.421], ["N", 0.1667, 0.8333, 0.421], ["N", 0.0, 0.0, 0.421], ["N", 0.1667, 0.3333, 0.421], ["N", 0.3333, 0.6667, 0.421], ["N", 0.3333, 0.1667, 0.421], ["N", 0.5, 0.5, 0.421], ["N", 0.6667, 0.8333, 0.421], ["N", 0.5, 0.0, 0.421], ["N", 0.6667, 0.3333, 0.421], ["N", 0.8333, 0.6667, 0.421], ["N", 0.8333, 0.1667, 0.421], ["Ga", 0.0, 0.5, 0.379], ["Ga", 0.1667, 0.8333, 0.379], ["Ga", 0.0, 0.0, 0.379], ["Ga", 0.1667, 0.3333, 0.379], ["Ga", 0.3333, 0.6667, 0.379], ["Ga", 0.3333, 0.1667, 0.379], ["Ga", 0.5, 0.5, 0.379], ["Ga", 0.6667, 0.8333, 0.379], ["Ga", 0.5, 0.0, 0.379], ["Ga", 0.6667, 0.3333, 0.379], ["Ga", 0.8333, 0.6667, 0.379], ["Ga", 0.8333, 0.1667, 0.379], ["N", 0.1667, 0.6667, 0.3653], ["N", 0.3333, 1.0, 0.3653], ["N", 0.1667, 0.1667, 0.3653], ["N", 0.3333, 0.5, 0.3653], ["N", 0.5, 0.8333, 0.3653], ["N", 0.5, 0.3333, 0.3653], ["N", 0.6667, 0.6667, 0.3653], ["N", 0.8333, 1.0, 0.3653], ["N", 0.6667, 0.1667, 0.3653], ["N", 0.8333, 0.5, 0.3653], ["N", 0.0, 0.8333, 0.3653], ["N", 1.0, 0.3333, 0.3653], ["H", 0.3333, 1.0, 0.3434], ["H", 0.1667, 0.1667, 0.3434], ["H", 0.3333, 0.5, 0.3434], ["H", 0.5, 0.8333, 0.3434], ["H", 0.6667, 0.6667, 0.3434], ["H", 0.6667, 0.1667, 0.3434], ["H", 0.8333, 0.5, 0.3434], ["H", 0.0, 0.8333, 0.3434], ["H", 1.0, 0.3333, 0.3434], ["Ga", 0.0007, 0.5002, 0.9983], ["Ga", 0.1639, 0.8297, 0.0026], ["Ga", 0.9922, 0.9894, 0.9942], ["Ga", 0.1613, 0.3264, 0.9997], ["Ga", 0.3287, 0.6613, 0.0023], ["Ga", 0.3309, 0.1641, 0.9998], ["Ga", 0.4963, 0.4964, 0.999], ["Ga", 0.6646, 0.834, 0.0003], ["Ga", 0.4944, 0.9988, 0.0015], ["Ga", 0.6678, 0.3355, 0.9997], ["Ga", 0.8318, 0.6657, 0.0001], ["Ga", 0.83, 0.1679, 0.0009], ["N", 0.165, 0.6641, 0.0148], ["N", 0.3316, 0.9999, 0.0147], ["N", 0.1606, 0.1575, 0.0124], ["N", 0.33, 0.4934, 0.0143], ["N", 0.4969, 0.8323, 0.0137], ["N", 0.4988, 0.3315, 0.0131], ["N", 0.6631, 0.6662, 0.0132], ["N", 0.8311, 0.9983, 0.0129], ["N", 0.6617, 0.1661, 0.0136], ["N", 0.8336, 0.5004, 0.0139], ["N", 0.996, 0.8325, 0.0133], ["N", 0.9977, 0.3315, 0.0145], ["Ga", 0.1657, 0.6654, 0.0562], ["Ga", 0.3333, 0.0006, 0.0563], ["Ga", 0.165, 0.1647, 0.0547], ["Ga", 0.3328, 0.4982, 0.0558], ["Ga", 0.5, 0.8333, 0.056], ["Ga", 0.5, 0.3332, 0.0553], ["Ga", 0.6662, 0.6665, 0.0554], ["Ga", 0.8343, 1.0, 0.055], ["Ga", 0.6667, 0.1673, 0.0558], ["Ga", 0.8342, 0.5003, 0.0554], ["Ga", 0.9989, 0.8343, 0.0553], ["Ga", 0.0003, 0.3337, 0.0557], ["N", 0.0, 0.5, 0.0694], ["N", 0.1667, 0.8333, 0.0694], ["N", 0.0, 0.0, 0.0694], ["N", 0.1667, 0.3333, 0.0694], ["N", 0.3333, 0.6667, 0.0694], ["N", 0.3333, 0.1667, 0.0694], ["N", 0.5, 0.5, 0.0694], ["N", 0.6667, 0.8333, 0.0694], ["N", 0.5, 0.0, 0.0694], ["N", 0.6667, 0.3333, 0.0694], ["N", 0.8333, 0.6667, 0.0694], ["N", 0.8333, 0.1667, 0.0694], ["Ga", 0.0, 0.5, 0.1114], ["Ga", 0.1667, 0.8333, 0.1114], ["Ga", 0.0, 0.0, 0.1114], ["Ga", 0.1667, 0.3333, 0.1114], ["Ga", 0.3333, 0.6667, 0.1114], ["Ga", 0.3333, 0.1667, 0.1114], ["Ga", 0.5, 0.5, 0.1114], ["Ga", 0.6667, 0.8333, 0.1114], ["Ga", 0.5, 0.0, 0.1114], ["Ga", 0.6667, 0.3333, 0.1114], ["Ga", 0.8333, 0.6667, 0.1114], ["Ga", 0.8333, 0.1667, 0.1114], ["N", 0.1667, 0.6667, 0.1251], ["N", 0.3333, 1.0, 0.1251], ["N", 0.1667, 0.1667, 0.1251], ["N", 0.3333, 0.5, 0.1251], ["N", 0.5, 0.8333, 0.1251], ["N", 0.5, 0.3333, 0.1251], ["N", 0.6667, 0.6667, 0.1251], ["N", 0.8333, 1.0, 0.1251], ["N", 0.6667, 0.1667, 0.1251], ["N", 0.8333, 0.5, 0.1251], ["N", 0.0, 0.8333, 0.1251], ["N", 1.0, 0.3333, 0.1251], ["Ga", 0.1667, 0.6667, 0.1671], ["Ga", 0.3333, 1.0, 0.1671], ["Ga", 0.1667, 0.1667, 0.1671], ["Ga", 0.3333, 0.5, 0.1671], ["Ga", 0.5, 0.8333, 0.1671], ["Ga", 0.5, 0.3333, 0.1671], ["Ga", 0.6667, 0.6667, 0.1671], ["Ga", 0.8333, 1.0, 0.1671], ["Ga", 0.6667, 0.1667, 0.1671], ["Ga", 0.8333, 0.5, 0.1671], ["Ga", 0.0, 0.8333, 0.1671], ["Ga", 1.0, 0.3333, 0.1671], ["N", 0.0, 0.5, 0.1809], ["N", 0.1667, 0.8333, 0.1809], ["N", 0.0, 0.0, 0.1809], ["N", 0.1667, 0.3333, 0.1809], ["N", 0.3333, 0.6667, 0.1809], ["N", 0.3333, 0.1667, 0.1809], ["N", 0.5, 0.5, 0.1809], ["N", 0.6667, 0.8333, 0.1809], ["N", 0.5, 0.0, 0.1809], ["N", 0.6667, 0.3333, 0.1809], ["N", 0.8333, 0.6667, 0.1809], ["N", 0.8333, 0.1667, 0.1809], ["Ga", 0.0, 0.5, 0.2228], ["Ga", 0.1667, 0.8333, 0.2228], ["Ga", 0.0, 0.0, 0.2228], ["Ga", 0.1667, 0.3333, 0.2228], ["Ga", 0.3333, 0.6667, 0.2228], ["Ga", 0.3333, 0.1667, 0.2228], ["Ga", 0.5, 0.5, 0.2228], ["Ga", 0.6667, 0.8333, 0.2228], ["Ga", 0.5, 0.0, 0.2228], ["Ga", 0.6667, 0.3333, 0.2228], ["Ga", 0.8333, 0.6667, 0.2228], ["Ga", 0.8333, 0.1667, 0.2228], ["N", 0.1667, 0.6667, 0.2366], ["N", 0.3333, 1.0, 0.2366], ["N", 0.1667, 0.1667, 0.2366], ["N", 0.3333, 0.5, 0.2366], ["N", 0.5, 0.8333, 0.2366], ["N", 0.5, 0.3333, 0.2366], ["N", 0.6667, 0.6667, 0.2366], ["N", 0.8333, 1.0, 0.2366], ["N", 0.6667, 0.1667, 0.2366], ["N", 0.8333, 0.5, 0.2366], ["N", 0.0, 0.8333, 0.2366], ["N", 1.0, 0.3333, 0.2366], ["H", 0.3333, 1.0, 0.2584], ["H", 0.1667, 0.1667, 0.2584], ["H", 0.3333, 0.5, 0.2584], ["H", 0.5, 0.8333, 0.2584], ["H", 0.6667, 0.6667, 0.2584], ["H", 0.6667, 0.1667, 0.2584], ["H", 0.8333, 0.5, 0.2584], ["H", 0.0, 0.8333, 0.2584], ["H", 1.0, 0.3333, 0.2584], ["N", 0.2046, 0.1362, 0.8484], ["Ho", 0.2713, 0.6493, 0.6978], ["Al", 0.4184, 0.9247, 0.8141], ["Al", 0.2017, 0.6741, 0.7751], ["O", 0.2384, 0.9458, 0.9139], ["O", 0.6311, 0.8059, 0.6442], ["O", 0.0408, 0.6819, 0.7792], ["O", 0.5863, 0.7297, 0.8066], ["Ho", 0.3991, 0.0526, 0.6635], ["Al", 0.978, 0.1538, 0.9516], ["O", 0.5575, 0.5239, 0.6395], ["O", 0.927, 0.0735, 0.8002], ["O", 0.1806, 0.8485, 0.964], ["O", 0.3546, 0.0812, 0.7089], ["Ho", 0.6267, 0.2445, 0.7878], ["Ho", 0.9174, 0.4191, 0.8286], ["N", 0.0106, 0.494, 0.9584], ["O", 0.964, 0.8649, 0.8327], ["Ho", 0.2363, 0.9562, 0.8679], ["O", 0.8443, 0.7488, 0.7534], ["Al", 0.6453, 0.0134, 0.9466], ["N", 0.963, 0.9831, 0.9521], ["Al", 0.5222, 0.772, 0.7757], ["O", 0.7269, 0.8516, 0.8621], ["O", 0.6247, 0.8368, 0.9582], ["O", 0.1419, 0.0238, 0.7478], ["Ho", 0.7851, 0.4996, 0.6667], ["O", 0.7474, 0.4677, 0.8002], ["O", 0.0875, 0.5228, 0.858], ["O", 0.05, 0.6213, 0.6822], ["O", 0.8695, 0.1881, 0.8482], ["O", 0.5315, 0.4157, 0.7383], ["O", 0.9232, 0.8521, 0.8917], ["Ho", 0.9982, 0.6948, 0.7287], ["O", 0.7174, 0.1888, 0.6937], ["Ho", 0.7369, 0.8511, 0.9119], ["O", 0.1998, 0.3252, 0.6409], ["Ho", 0.323, 0.4035, 0.735], ["Al", 0.4975, 0.8456, 0.6541], ["O", 0.516, 0.6743, 0.9102], ["Al", 0.6771, 0.5107, 0.9459], ["O", 0.4474, 0.1521, 0.8725], ["Ho", 0.7801, 0.1665, 0.6521], ["O", 0.7478, 0.6949, 0.6828], ["Ho", 0.9105, 0.9807, 0.7521], ["O", 0.9816, 0.271, 0.6739], ["Al", 0.3859, 0.2697, 0.8615], ["N", 0.6012, 0.985, 0.828], ["Al", 0.3696, 0.5536, 0.8873], ["N", 0.5501, 0.0162, 0.6392], ["N", 0.3899, 0.8204, 0.7809], ["O", 0.3292, 0.6328, 0.9625], ["Al", 0.8062, 0.4759, 0.8914], ["O", 0.9022, 0.1729, 0.7404], ["O", 0.823, 0.6637, 0.9601], ["Al", 0.573, 0.8026, 0.8403], ["Al", 0.323, 0.9911, 0.9471], ["Al", 0.8898, 0.885, 0.6784], ["N", 0.2755, 0.8256, 0.8387], ["Al", 0.784, 0.1035, 0.8147], ["O", 0.1482, 0.4455, 0.7308], ["Al", 0.8471, 0.3464, 0.9447], ["O", 0.3437, 0.1544, 0.9591], ["O", 0.9144, 0.6885, 0.6397], ["N", 0.0467, 0.8773, 0.6923], ["O", 0.4499, 0.5987, 0.7602], ["N", 0.7361, 0.3799, 0.8565], ["Al", 0.2381, 0.6442, 0.8389], ["Al", 0.4862, 0.6571, 0.9473], ["Al", 0.0648, 0.77, 0.6636], ["N", 0.8161, 0.1656, 0.959], ["O", 0.8203, 0.945, 0.7055], ["Al", 0.5865, 0.653, 0.6656], ["O", 0.5634, 0.3161, 0.6735], ["Ho", 0.3271, 0.3155, 0.9337], ["O", 0.6652, 0.8618, 0.7527], ["O", 0.2124, 0.8662, 0.6423], ["N", 0.822, 0.3717, 0.6328], ["Ho", 0.3414, 0.9591, 0.7509], ["O", 0.4873, 0.0019, 0.9592], ["N", 0.3999, 0.6367, 0.8507], ["O", 0.3454, 0.6895, 0.6444], ["O", 0.7009, 0.5272, 0.9093], ["O", 0.6974, 0.3649, 0.9591], ["N", 0.2142, 0.7382, 0.7347], ["Ho", 0.9388, 0.3443, 0.7116], ["Ho", 0.3876, 0.356, 0.6649], ["Ho", 0.6638, 0.0057, 0.7205], ["N", 0.5084, 0.5044, 0.9575], ["Ho", 0.6751, 0.1643, 0.8753], ["O", 0.4018, 0.0673, 0.7957], ["Al", 0.6508, 0.4481, 0.8337], ["O", 0.2424, 0.314, 0.7789], ["N", 0.4494, 0.5631, 0.694], ["Al", 0.168, 0.4913, 0.9466], ["Ho", 0.8735, 0.6986, 0.7982], ["O", 0.7373, 0.6249, 0.8406], ["N", 0.957, 0.0194, 0.6473], ["Ho", 0.0127, 0.7874, 0.9306], ["O", 0.6679, 0.006, 0.9097], ["Al", 0.8361, 0.7732, 0.8594], ["Al", 0.0491, 0.4982, 0.8952], ["Ho", 0.6369, 0.6503, 0.7303], ["Ho", 0.9838, 0.0641, 0.8482], ["N", 0.4628, 0.355, 0.8251], ["Al", 0.1758, 0.0436, 0.7099], ["N", 0.172, 0.53, 0.8016], ["O", 0.1929, 0.2033, 0.6943], ["Ho", 0.2751, 0.1648, 0.8038], ["O", 0.8183, 0.4666, 0.7148], ["N", 0.2093, 0.5048, 0.9087], ["O", 0.474, 0.8664, 0.6913], ["N", 0.1476, 0.3144, 0.9581], ["N", 0.856, 0.3476, 0.9054], ["O", 0.5736, 0.1192, 0.7471], ["Al", 0.0769, 0.1909, 0.6641], ["O", 0.3332, 0.1677, 0.639], ["Ho", 0.5935, 0.2837, 0.7172], ["Ho", 0.0421, 0.3173, 0.7767], ["Ho", 0.391, 0.5134, 0.8086], ["O", 0.9843, 0.6247, 0.8974], ["O", 0.376, 0.3849, 0.8877], ["N", 0.824, 0.2582, 0.7938]]}, "structure_after_r2scan": {"lattice_angstrom": [[9.567, 5.524, 0.0], [-9.567, 5.524, 0.0], [0.0, 0.0, 46.621]], "sites_fractional": [["Ga", 0.9752, 0.4852, 0.6049], ["Ga", 0.1748, 0.8397, 0.6033], ["Ga", 0.9989, 0.0056, 0.6081], ["Ga", 0.177, 0.3349, 0.6029], ["Ga", 0.3282, 0.6656, 0.6051], ["Ga", 0.3355, 0.1676, 0.6007], ["Ga", 0.5137, 0.5051, 0.6012], ["Ga", 0.6617, 0.8308, 0.603], ["Ga", 0.5076, 0.0033, 0.6011], ["Ga", 0.6855, 0.341, 0.6019], ["Ga", 0.8504, 0.6786, 0.6017], ["Ga", 0.8385, 0.1684, 0.5905], ["N", 0.1568, 0.659, 0.5915], ["N", 0.3398, 0.002, 0.5876], ["N", 0.1652, 0.1651, 0.5885], ["N", 0.3417, 0.5048, 0.5897], ["N", 0.4968, 0.8291, 0.5882], ["N", 0.5101, 0.3354, 0.5888], ["N", 0.6784, 0.6753, 0.5889], ["N", 0.8305, 0.9956, 0.5885], ["N", 0.671, 0.1702, 0.5855], ["N", 0.8358, 0.5117, 0.5853], ["N", 0.0114, 0.8486, 0.5894], ["N", 0.009, 0.3376, 0.5885], ["Ga", 0.1649, 0.6656, 0.5481], ["Ga", 0.3335, 0.9998, 0.5462], ["Ga", 0.1653, 0.1653, 0.547], ["Ga", 0.3349, 0.5017, 0.5472], ["Ga", 0.4991, 0.8321, 0.5466], ["Ga", 0.5017, 0.3336, 0.5466], ["Ga", 0.6691, 0.6679, 0.5466], ["Ga", 0.8333, 0.9952, 0.5457], ["Ga", 0.6639, 0.167, 0.5443], ["Ga", 0.8338, 0.5019, 0.5451], ["Ga", 0.0023, 0.8363, 0.5473], ["Ga", 0.0053, 0.3384, 0.5455], ["N", 0.0, 0.5, 0.5324], ["N", 0.1667, 0.8333, 0.5324], ["N", 0.0, 0.0, 0.5324], ["N", 0.1667, 0.3333, 0.5324], ["N", 0.3333, 0.6667, 0.5324], ["N", 0.3333, 0.1667, 0.5324], ["N", 0.5, 0.5, 0.5324], ["N", 0.6667, 0.8333, 0.5324], ["N", 0.5, 0.0, 0.5324], ["N", 0.6667, 0.3333, 0.5324], ["N", 0.8333, 0.6667, 0.5324], ["N", 0.8333, 0.1667, 0.5324], ["Ga", 0.0, 0.5, 0.4904], ["Ga", 0.1667, 0.8333, 0.4904], ["Ga", 0.0, 0.0, 0.4904], ["Ga", 0.1667, 0.3333, 0.4904], ["Ga", 0.3333, 0.6667, 0.4904], ["Ga", 0.3333, 0.1667, 0.4904], ["Ga", 0.5, 0.5, 0.4904], ["Ga", 0.6667, 0.8333, 0.4904], ["Ga", 0.5, 0.0, 0.4904], ["Ga", 0.6667, 0.3333, 0.4904], ["Ga", 0.8333, 0.6667, 0.4904], ["Ga", 0.8333, 0.1667, 0.4904], ["N", 0.1667, 0.6667, 0.4767], ["N", 0.3333, 1.0, 0.4767], ["N", 0.1667, 0.1667, 0.4767], ["N", 0.3333, 0.5, 0.4767], ["N", 0.5, 0.8333, 0.4767], ["N", 0.5, 0.3333, 0.4767], ["N", 0.6667, 0.6667, 0.4767], ["N", 0.8333, 1.0, 0.4767], ["N", 0.6667, 0.1667, 0.4767], ["N", 0.8333, 0.5, 0.4767], ["N", 0.0, 0.8333, 0.4767], ["N", 1.0, 0.3333, 0.4767], ["Ga", 0.1667, 0.6667, 0.4347], ["Ga", 0.3333, 1.0, 0.4347], ["Ga", 0.1667, 0.1667, 0.4347], ["Ga", 0.3333, 0.5, 0.4347], ["Ga", 0.5, 0.8333, 0.4347], ["Ga", 0.5, 0.3333, 0.4347], ["Ga", 0.6667, 0.6667, 0.4347], ["Ga", 0.8333, 1.0, 0.4347], ["Ga", 0.6667, 0.1667, 0.4347], ["Ga", 0.8333, 0.5, 0.4347], ["Ga", 0.0, 0.8333, 0.4347], ["Ga", 1.0, 0.3333, 0.4347], ["N", 0.0, 0.5, 0.421], ["N", 0.1667, 0.8333, 0.421], ["N", 0.0, 0.0, 0.421], ["N", 0.1667, 0.3333, 0.421], ["N", 0.3333, 0.6667, 0.421], ["N", 0.3333, 0.1667, 0.421], ["N", 0.5, 0.5, 0.421], ["N", 0.6667, 0.8333, 0.421], ["N", 0.5, 0.0, 0.421], ["N", 0.6667, 0.3333, 0.421], ["N", 0.8333, 0.6667, 0.421], ["N", 0.8333, 0.1667, 0.421], ["Ga", 0.0, 0.5, 0.379], ["Ga", 0.1667, 0.8333, 0.379], ["Ga", 0.0, 0.0, 0.379], ["Ga", 0.1667, 0.3333, 0.379], ["Ga", 0.3333, 0.6667, 0.379], ["Ga", 0.3333, 0.1667, 0.379], ["Ga", 0.5, 0.5, 0.379], ["Ga", 0.6667, 0.8333, 0.379], ["Ga", 0.5, 0.0, 0.379], ["Ga", 0.6667, 0.3333, 0.379], ["Ga", 0.8333, 0.6667, 0.379], ["Ga", 0.8333, 0.1667, 0.379], ["N", 0.1667, 0.6667, 0.3653], ["N", 0.3333, 1.0, 0.3653], ["N", 0.1667, 0.1667, 0.3653], ["N", 0.3333, 0.5, 0.3653], ["N", 0.5, 0.8333, 0.3653], ["N", 0.5, 0.3333, 0.3653], ["N", 0.6667, 0.6667, 0.3653], ["N", 0.8333, 1.0, 0.3653], ["N", 0.6667, 0.1667, 0.3653], ["N", 0.8333, 0.5, 0.3653], ["N", 0.0, 0.8333, 0.3653], ["N", 1.0, 0.3333, 0.3653], ["H", 0.3333, 1.0, 0.3434], ["H", 0.1667, 0.1667, 0.3434], ["H", 0.3333, 0.5, 0.3434], ["H", 0.5, 0.8333, 0.3434], ["H", 0.6667, 0.6667, 0.3434], ["H", 0.6667, 0.1667, 0.3434], ["H", 0.8333, 0.5, 0.3434], ["H", 0.0, 0.8333, 0.3434], ["H", 1.0, 0.3333, 0.3434], ["Ga", 0.9993, 0.4989, 0.9983], ["Ga", 0.1612, 0.8281, 0.0022], ["Ga", 0.9929, 0.9901, 0.994], ["Ga", 0.1608, 0.3265, 0.9995], ["Ga", 0.3275, 0.6606, 0.0019], ["Ga", 0.3301, 0.1635, 0.0001], ["Ga", 0.4963, 0.4963, 0.9989], ["Ga", 0.664, 0.8336, 0.9997], ["Ga", 0.4929, 0.9979, 0.0014], ["Ga", 0.6672, 0.3353, 0.9994], ["Ga", 0.8316, 0.6655, 0.9995], ["Ga", 0.829, 0.1675, 0.0006], ["N", 0.1644, 0.6638, 0.0146], ["N", 0.3298, 0.9984, 0.0145], ["N", 0.1607, 0.1581, 0.0125], ["N", 0.3298, 0.4934, 0.0141], ["N", 0.4962, 0.8317, 0.0135], ["N", 0.4985, 0.3311, 0.013], ["N", 0.6631, 0.6666, 0.0129], ["N", 0.8302, 0.998, 0.0126], ["N", 0.6607, 0.1657, 0.0135], ["N", 0.8325, 0.5, 0.0138], ["N", 0.9948, 0.832, 0.0132], ["N", 0.9969, 0.3302, 0.0145], ["Ga", 0.1657, 0.6655, 0.056], ["Ga", 0.333, 0.0003, 0.0562], ["Ga", 0.1648, 0.1649, 0.0546], ["Ga", 0.3327, 0.4981, 0.0557], ["Ga", 0.4999, 0.8331, 0.0558], ["Ga", 0.5001, 0.3333, 0.0552], ["Ga", 0.6663, 0.6667, 0.0551], ["Ga", 0.8341, 0.9999, 0.0548], ["Ga", 0.6665, 0.1673, 0.0557], ["Ga", 0.834, 0.5004, 0.0553], ["Ga", 0.9985, 0.8342, 0.0551], ["Ga", 0.0001, 0.3334, 0.0556], ["N", 0.0, 0.5, 0.0694], ["N", 0.1667, 0.8333, 0.0694], ["N", 0.0, 0.0, 0.0694], ["N", 0.1667, 0.3333, 0.0694], ["N", 0.3333, 0.6667, 0.0694], ["N", 0.3333, 0.1667, 0.0694], ["N", 0.5, 0.5, 0.0694], ["N", 0.6667, 0.8333, 0.0694], ["N", 0.5, 0.0, 0.0694], ["N", 0.6667, 0.3333, 0.0694], ["N", 0.8333, 0.6667, 0.0694], ["N", 0.8333, 0.1667, 0.0694], ["Ga", 0.0, 0.5, 0.1114], ["Ga", 0.1667, 0.8333, 0.1114], ["Ga", 0.0, 0.0, 0.1114], ["Ga", 0.1667, 0.3333, 0.1114], ["Ga", 0.3333, 0.6667, 0.1114], ["Ga", 0.3333, 0.1667, 0.1114], ["Ga", 0.5, 0.5, 0.1114], ["Ga", 0.6667, 0.8333, 0.1114], ["Ga", 0.5, 0.0, 0.1114], ["Ga", 0.6667, 0.3333, 0.1114], ["Ga", 0.8333, 0.6667, 0.1114], ["Ga", 0.8333, 0.1667, 0.1114], ["N", 0.1667, 0.6667, 0.1251], ["N", 0.3333, 1.0, 0.1251], ["N", 0.1667, 0.1667, 0.1251], ["N", 0.3333, 0.5, 0.1251], ["N", 0.5, 0.8333, 0.1251], ["N", 0.5, 0.3333, 0.1251], ["N", 0.6667, 0.6667, 0.1251], ["N", 0.8333, 1.0, 0.1251], ["N", 0.6667, 0.1667, 0.1251], ["N", 0.8333, 0.5, 0.1251], ["N", 0.0, 0.8333, 0.1251], ["N", 1.0, 0.3333, 0.1251], ["Ga", 0.1667, 0.6667, 0.1671], ["Ga", 0.3333, 1.0, 0.1671], ["Ga", 0.1667, 0.1667, 0.1671], ["Ga", 0.3333, 0.5, 0.1671], ["Ga", 0.5, 0.8333, 0.1671], ["Ga", 0.5, 0.3333, 0.1671], ["Ga", 0.6667, 0.6667, 0.1671], ["Ga", 0.8333, 1.0, 0.1671], ["Ga", 0.6667, 0.1667, 0.1671], ["Ga", 0.8333, 0.5, 0.1671], ["Ga", 0.0, 0.8333, 0.1671], ["Ga", 1.0, 0.3333, 0.1671], ["N", 0.0, 0.5, 0.1809], ["N", 0.1667, 0.8333, 0.1809], ["N", 0.0, 0.0, 0.1809], ["N", 0.1667, 0.3333, 0.1809], ["N", 0.3333, 0.6667, 0.1809], ["N", 0.3333, 0.1667, 0.1809], ["N", 0.5, 0.5, 0.1809], ["N", 0.6667, 0.8333, 0.1809], ["N", 0.5, 0.0, 0.1809], ["N", 0.6667, 0.3333, 0.1809], ["N", 0.8333, 0.6667, 0.1809], ["N", 0.8333, 0.1667, 0.1809], ["Ga", 0.0, 0.5, 0.2228], ["Ga", 0.1667, 0.8333, 0.2228], ["Ga", 0.0, 0.0, 0.2228], ["Ga", 0.1667, 0.3333, 0.2228], ["Ga", 0.3333, 0.6667, 0.2228], ["Ga", 0.3333, 0.1667, 0.2228], ["Ga", 0.5, 0.5, 0.2228], ["Ga", 0.6667, 0.8333, 0.2228], ["Ga", 0.5, 0.0, 0.2228], ["Ga", 0.6667, 0.3333, 0.2228], ["Ga", 0.8333, 0.6667, 0.2228], ["Ga", 0.8333, 0.1667, 0.2228], ["N", 0.1667, 0.6667, 0.2366], ["N", 0.3333, 1.0, 0.2366], ["N", 0.1667, 0.1667, 0.2366], ["N", 0.3333, 0.5, 0.2366], ["N", 0.5, 0.8333, 0.2366], ["N", 0.5, 0.3333, 0.2366], ["N", 0.6667, 0.6667, 0.2366], ["N", 0.8333, 1.0, 0.2366], ["N", 0.6667, 0.1667, 0.2366], ["N", 0.8333, 0.5, 0.2366], ["N", 0.0, 0.8333, 0.2366], ["N", 1.0, 0.3333, 0.2366], ["H", 0.3333, 1.0, 0.2584], ["H", 0.1667, 0.1667, 0.2584], ["H", 0.3333, 0.5, 0.2584], ["H", 0.5, 0.8333, 0.2584], ["H", 0.6667, 0.6667, 0.2584], ["H", 0.6667, 0.1667, 0.2584], ["H", 0.8333, 0.5, 0.2584], ["H", 0.0, 0.8333, 0.2584], ["H", 1.0, 0.3333, 0.2584], ["N", 0.206, 0.12, 0.8503], ["Ho", 0.2604, 0.6503, 0.6994], ["Al", 0.4108, 0.9171, 0.8129], ["Al", 0.1883, 0.6681, 0.7754], ["O", 0.2328, 0.9453, 0.9142], ["O", 0.624, 0.8038, 0.6443], ["O", 0.0122, 0.6523, 0.784], ["O", 0.577, 0.725, 0.8057], ["Ho", 0.3988, 0.0562, 0.6649], ["Al", 0.9768, 0.1539, 0.9511], ["O", 0.5567, 0.5191, 0.6404], ["O", 0.9338, 0.0761, 0.8005], ["O", 0.1721, 0.8461, 0.9635], ["O", 0.3503, 0.0801, 0.71], ["Ho", 0.626, 0.2156, 0.793], ["Ho", 0.9302, 0.4682, 0.8207], ["N", 0.0078, 0.4889, 0.9588], ["O", 0.9337, 0.8463, 0.8295], ["Ho", 0.2645, 0.9628, 0.8691], ["O", 0.8356, 0.7469, 0.7519], ["Al", 0.6408, 0.0115, 0.9464], ["N", 0.9662, 0.9855, 0.9521], ["Al", 0.5135, 0.7685, 0.7749], ["O", 0.7004, 0.8319, 0.8618], ["O", 0.6213, 0.835, 0.9577], ["O", 0.1315, 0.0194, 0.7479], ["Ho", 0.7778, 0.4984, 0.6675], ["O", 0.72, 0.4477, 0.7975], ["O", 0.0747, 0.5156, 0.856], ["O", 0.0468, 0.6262, 0.6828], ["O", 0.8595, 0.1413, 0.854], ["O", 0.5229, 0.42, 0.7349], ["O", 0.9097, 0.8532, 0.8888], ["Ho", 0.9848, 0.693, 0.7273], ["O", 0.7148, 0.1902, 0.695], ["Ho", 0.7203, 0.8481, 0.9089], ["O", 0.2002, 0.3249, 0.6417], ["Ho", 0.3155, 0.4028, 0.7357], ["Al", 0.4913, 0.8448, 0.6554], ["O", 0.5074, 0.6695, 0.9099], ["Al", 0.6781, 0.5118, 0.945], ["O", 0.4592, 0.1593, 0.8741], ["Ho", 0.7758, 0.1697, 0.6537], ["O", 0.744, 0.6974, 0.6831], ["Ho", 0.9049, 0.9789, 0.7525], ["O", 0.9768, 0.2686, 0.6749], ["Al", 0.3822, 0.2648, 0.8629], ["N", 0.5993, 0.9883, 0.8243], ["Al", 0.3617, 0.5459, 0.8868], ["N", 0.548, 0.0173, 0.6403], ["N", 0.3799, 0.815, 0.7797], ["O", 0.3263, 0.63, 0.9622], ["Al", 0.8061, 0.4782, 0.8896], ["O", 0.8993, 0.177, 0.7425], ["O", 0.8242, 0.6633, 0.9596], ["Al", 0.5581, 0.7969, 0.8389], ["Al", 0.3173, 0.9882, 0.9473], ["Al", 0.8852, 0.8882, 0.6789], ["N", 0.2792, 0.8184, 0.8392], ["Al", 0.7943, 0.1012, 0.8183], ["O", 0.1522, 0.4539, 0.727], ["Al", 0.8448, 0.3461, 0.9443], ["O", 0.341, 0.1526, 0.9595], ["O", 0.9093, 0.6861, 0.6401], ["N", 0.0406, 0.8774, 0.6926], ["O", 0.4438, 0.5958, 0.7595], ["N", 0.746, 0.3853, 0.8543], ["Al", 0.2332, 0.6347, 0.8386], ["Al", 0.4831, 0.6548, 0.947], ["Al", 0.0604, 0.7724, 0.6636], ["N", 0.8132, 0.1639, 0.9588], ["O", 0.82, 0.9541, 0.7057], ["Al", 0.5826, 0.6521, 0.6655], ["O", 0.5607, 0.3141, 0.6757], ["Ho", 0.3266, 0.3128, 0.9345], ["O", 0.6591, 0.8597, 0.7524], ["O", 0.2096, 0.872, 0.6428], ["N", 0.8187, 0.3722, 0.6338], ["Ho", 0.3344, 0.9582, 0.7513], ["O", 0.4824, 0.9992, 0.9594], ["N", 0.3919, 0.6257, 0.8501], ["O", 0.339, 0.693, 0.6445], ["O", 0.7017, 0.5293, 0.9084], ["O", 0.6957, 0.365, 0.9589], ["N", 0.1943, 0.7348, 0.7366], ["Ho", 0.9376, 0.3435, 0.7128], ["Ho", 0.3865, 0.3559, 0.6671], ["Ho", 0.6584, 0.0066, 0.7215], ["N", 0.5079, 0.5032, 0.9574], ["Ho", 0.6968, 0.1766, 0.8754], ["O", 0.3894, 0.0585, 0.7958], ["Al", 0.6392, 0.4338, 0.8329], ["O", 0.2434, 0.312, 0.7792], ["N", 0.4455, 0.5679, 0.6933], ["Al", 0.1641, 0.4898, 0.9457], ["Ho", 0.8408, 0.6839, 0.7961], ["O", 0.7157, 0.6104, 0.8386], ["N", 0.9544, 0.0205, 0.6474], ["Ho", 0.008, 0.7918, 0.9288], ["O", 0.6603, 0.0059, 0.9095], ["Al", 0.8119, 0.7587, 0.8575], ["Al", 0.0449, 0.4977, 0.8933], ["Ho", 0.6248, 0.6492, 0.729], ["Ho", 0.9844, 0.0403, 0.8507], ["N", 0.4501, 0.3464, 0.8264], ["Al", 0.171, 0.0425, 0.7104], ["N", 0.1693, 0.5255, 0.801], ["O", 0.1891, 0.2017, 0.6946], ["Ho", 0.2708, 0.1612, 0.8051], ["O", 0.8152, 0.4657, 0.7146], ["N", 0.2027, 0.5041, 0.9078], ["O", 0.4673, 0.8698, 0.6926], ["N", 0.148, 0.3143, 0.9579], ["N", 0.855, 0.3501, 0.9051], ["O", 0.5731, 0.1191, 0.7492], ["Al", 0.0741, 0.1917, 0.6646], ["O", 0.3406, 0.1743, 0.6395], ["Ho", 0.5943, 0.2869, 0.7197], ["Ho", 0.0364, 0.3026, 0.78], ["Ho", 0.3876, 0.5086, 0.8084], ["O", 0.9832, 0.627, 0.8967], ["O", 0.369, 0.3782, 0.8889], ["N", 0.8383, 0.2651, 0.8]]}, "definitions": "The barrier for holes is the channel's valence edge less the insulator's, and that for electrons is the insulator's conduction edge less the channel's. By our own rule, the glass's valence edge passes over one filled level for every 20 anions, which in oxides usually puts it 0.2 to 0.7 eV under the highest, and with nitrogen can put it further. Its conduction edge passes over up to as many empty levels that are spread over fewer than ten atoms.", "run_times": ["r²SCAN and HSE06 on the channel's crystal in our DFT code (4 atoms): 11 s on 16 vCPUs (Intel Xeon).", "melt, quench and vibrations of the glass with PET-MAD, 6 runs (115 atoms): 997 to 1,130 s each on 4 vCPUs (Intel Xeon).", "r²SCAN relaxation of the glass in our DFT code, 6 runs (115 atoms): 181 to 377 s each on 16 vCPUs (AMD EPYC).", "levels of the glass in our DFT code, once with HSE06 and twice with dielectric-dependent PBE0, 6 runs (115 atoms): 211 to 402 s each on 16 vCPUs (AMD EPYC).", "melt and quench of the insulator on the channel with PET-MAD, 10 runs (291 atoms): 711 to 1,648 s each on 16 vCPUs (AMD EPYC, Intel Xeon).", "r²SCAN relaxation of the stack in our DFT code, 10 runs (381 atoms): 417 to 1,278 s each on 16 vCPUs (AMD EPYC, Intel Xeon)."]}